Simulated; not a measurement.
{"formula": "MnCo5Al6", "space_group": "Cmmm", "property": "magnetic moments under pressure", "method": {"name": "r²SCAN, from cells of slightly less and more volume with the shape and atoms relaxed, at 0 K", "program": "dft", "known_error": "In our tests of r²SCAN on three strongly magnetic metals, the net moment's fall with pressure was within 12% of the measured one in two of them, but three times too small in YFe₂, and in 29 crystals whose d ln m/d ln V was 1 or more, another meta-GGA found no magnetic order in half, and typically differed by a factor of two in the rest."}, "notes": ["The remaining notes are on the crystal's structure and ground state.", "r²SCAN puts the magnetic metals Cr, Fe and Co too low in energy beside many of their compounds, so one that has been made can seem unstable, most of all where that element is among its competing phases.", "r²SCAN can give a metal moments that are too large, or that the real one lacks, and can choose the wrong order."], "values": {"log_moment_slope_with_log_volume": 1.77, "hydrostatic_bulk_modulus_GPa": 163}, "structure": {"cell": {"a": 4.011, "b": 12.053, "c": 5.843}, "sites": [["Mn", "2a", 0, 0, 0], ["Co", "2d", 0, 0, 0.5], ["Co", "4i", 0, 0.3372, 0], ["Co", "4j", 0, 0.334, 0.5], ["Al", "4l", 0, 0.5, 0.2656], ["Al", "8n", 0, 0.1712, 0.2563]], "relaxed_in": "r²SCAN", "starting_structure": "a calculated one from the Alexandria database"}, "ground_state": {"method": "r²SCAN", "program": "dft", "energy_above_hull_meV_per_atom": 32, "magnetic_order": "ferrimagnetic"}, "notes_on_the_results": {"notes": ["With 2% less and more volume (steps of 0.02 in ln V), and the shape and atoms relaxed, in the same magnetic order, the pressure changes by +3.39 and −3.13 GPa, which is a bulk modulus of 163 GPa. Each 1% of volume changes a by 0.32%, b by 0.32% and c by 0.36%.", "The integral of the spin density's size, which is 0.56 μB per atom, changes by −3.63% when squeezed and by +3.45% when stretched, so d ln m/d ln V is 1.77. The net moment changes by −0.014 and +0.003 μB per formula unit."]}, "run_times": {"this_property": ["r²SCAN relaxation in a fixed cell, 6 runs (12 atoms, 576 k-points, spin-polarised): from 19 s (2 steps) to 33 s (3 steps) on 16 vCPUs (AMD EPYC), summing to 2.8 min."]}}